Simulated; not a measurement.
{"formula": "CrPd2Pt8", "space_group": "C2/m", "property": "plasma frequency and Fermi velocity", "method": {"name": "r²SCAN", "program": "The DFT code and BoltzTraP2 26.3.1", "known_error": "In our tests on 28 metals, its plasma frequencies missed the measured ones by 13% in the median and were mostly too high, most of all in the magnets Fe and FeSn, at 1.7 and 2.6 times the measured."}, "notes": ["BoltzTraP2 interpolated the bands from 10512 irreducible k-points. The sums over the Fermi surface are at 300 K, without spin–orbit coupling. The plasma frequency is Drude's, unscreened. All electrons are taken to have one mean free path λ, which isn't calculated. Correlations that make electrons heavier are left out.", "These are the figures of the magnetic order that is given, and can change much with that order.", "The remaining notes are on the crystal's structure and ground state.", "r²SCAN puts the magnetic metals Cr, Fe and Co too low in energy beside many of their compounds, so one that has been made can seem unstable, most of all where that element is among its competing phases.", "r²SCAN can give a metal moments that are too large, or that the real one lacks, and can choose the wrong order."], "caution": "Some of these results are doubtful; see the notes after them.", "values": {"plasma_frequency_eV": 3.09, "rms_fermi_velocity_1e5_m_per_s": 2.02, "resistivity_times_mean_free_path_1e-16_ohm_m2": 12.1, "lowest_plasma_frequency_eV": 2.71, "highest_plasma_frequency_eV": 3.28, "resistivity_times_mean_free_path_along_best_axis_1e-16_ohm_m2": 10.4, "resistivity_times_mean_free_path_along_worst_axis_1e-16_ohm_m2": 14.7}, "structure": {"cell": {"a": 14.177, "b": 3.893, "c": 6.222, "beta": 105.56}, "sites": [["Cr", "2a", 0, 0, 0], ["Pd", "4i", 0.2752, 0, 0.3671], ["Pt", "4i", 0.0892, 0, 0.4378], ["Pt", "4i", 0.1801, 0, 0.9107], ["Pt", "4i", 0.368, 0, 0.8277], ["Pt", "4i", 0.4541, 0, 0.2745]], "relaxed_in": "r²SCAN", "starting_structure": "a calculated one from the Alexandria database"}, "ground_state": {"method": "r²SCAN", "program": "dft", "energy_above_hull_meV_per_atom": 9, "magnetic_order": "antiferromagnetic"}, "notes_on_the_results": {"notes": ["The plasma frequency is 3.28 eV at 5° from a, 3.26 along b and 2.71 at 5° from the normal to the ab plane, with a root mean square of 3.09. On their own k-mesh, these sums have 1.35 states per eV and atom at the Fermi level.", "The resistivity times λ is 10.4 × 10⁻¹⁶ Ω m² along b, 12.0 at 5° from a and 14.7 at 5° from the normal to the ab plane, with a harmonic mean of 12.1.", "These figures aren't quite converged: between the two densest k-meshes that were used, the lowest, the middle and the highest plasma frequency differ by 0.10, 0.11 and 0.13 eV, and their root mean square by 4%."]}, "run_times": {"this_property": ["r²SCAN single point with band energies, 77 runs (22 atoms, 300 k-points, spin-polarised): from 74 s (bands at 69 k-points) to 3.5 min (bands at 250 k-points) on 16 vCPUs (AMD EPYC), summing to 2.7 h.", "BoltzTraP2, band interpolation and Boltzmann transport, 4 runs (22 atoms): from 10 s (36 bands, 69 irreducible k-points) to 20 s (38 bands, 1,326 irreducible k-points) on 4 vCPUs, summing to 51 s.", "BoltzTraP2, band interpolation and Boltzmann transport, 2 runs (22 atoms, 38 bands): 74 s (3,692 irreducible k-points) and 5.4 min (10,512 irreducible k-points) on 32 vCPUs.", "Together these used 47 vCPU-hours."]}}